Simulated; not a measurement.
{"formula": "CrMnAs2", "space_group": "Pnnm", "property": "magnetic moments under pressure", "method": {"name": "r²SCAN, from cells of slightly less and more volume with the shape and atoms relaxed, at 0 K", "program": "dft", "known_error": "In our tests of r²SCAN on three strongly magnetic metals, the net moment's fall with pressure was within 12% of the measured one in two of them, but three times too small in YFe₂, and in 29 crystals whose d ln m/d ln V was 1 or more, another meta-GGA found no magnetic order in half, and typically differed by a factor of two in the rest."}, "notes": ["r²SCAN can give V, Cr or Mn moments that are too large, or that the real metal lacks, and may then make it far too soft. In one test, on ten metals in which a third or more of the atoms were of those elements and had at least 1 μB, three bulk moduli were 24 to 43% below the measured ones, and the rest within 18%.", "The remaining notes are on the crystal's structure and ground state.", "The crystal's relaxation began in space group Pmn2_1 with 8 atoms in the primitive cell, and ended within 0.03 Å of the higher symmetry of space group Pnnm.", "r²SCAN can give a metal moments that are too large, or that the real one lacks, and can choose the wrong order."], "structure": {"cell": {"a": 5.84, "b": 6.367, "c": 3.686}, "sites": [["Cr", "2a", 0, 0, 0], ["Mn", "2d", 0, 0.5, 0.5], ["As", "4g", 0.2482, 0.3349, 0]], "relaxed_in": "r²SCAN", "starting_structure": "a calculated one, made by putting other elements into a structure from the Materials Project or the Crystallography Open Database and relaxing it with the learned potential PET-OMat"}, "values": {"log_moment_slope_with_log_volume": 0.85, "hydrostatic_bulk_modulus_GPa": 76.8}, "ground_state": {"method": "r²SCAN", "program": "dft", "energy_above_hull_meV_per_atom": 0, "magnetic_order": "ferromagnetic"}, "notes_on_the_results": {"notes": ["With 2% less and more volume (steps of 0.02 in ln V), and the shape and atoms relaxed, in the same magnetic order, the pressure changes by +1.61 and −1.46 GPa, which is a bulk modulus of 76.8 GPa. Each 1% of volume changes a by 0.35%, b by 0.32% and c by 0.33%.", "The integral of the spin density's size, which is 1.95 μB per atom, changes by −1.68% when squeezed and by +1.74% when stretched, so d ln m/d ln V is 0.85. The net moment changes by −0.092 and +0.085 μB per formula unit."]}, "run_times": {"this_property": ["r²SCAN relaxation in a fixed cell, 8 runs (8 atoms, 648 k-points, spin-polarised): from 25 s (1 step) to 41 s (3 steps) on 16 vCPUs (AMD EPYC), summing to 4.2 min."]}}